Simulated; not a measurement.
{"formula": "ScRh4Si2", "space_group": "Pnma", "property": "plasma frequency and Fermi velocity", "method": {"name": "r²SCAN", "program": "The DFT code and BoltzTraP2 26.3.1", "known_error": "In our tests on 28 metals, its plasma frequencies missed the measured ones by 13% in the median and were mostly too high, most of all in the magnets Fe and FeSn, at 1.7 and 2.6 times the measured."}, "notes": ["BoltzTraP2 interpolated the bands from 660 irreducible k-points. The sums over the Fermi surface are at 300 K, without spin–orbit coupling. The plasma frequency is Drude's, unscreened. All electrons are taken to have one mean free path λ, which isn't calculated. Correlations that make electrons heavier are left out."], "values": {"plasma_frequency_eV": 2.11, "rms_fermi_velocity_1e5_m_per_s": 2.48, "resistivity_times_mean_free_path_1e-16_ohm_m2": 29.2, "lowest_plasma_frequency_eV": 1.63, "highest_plasma_frequency_eV": 2.82, "resistivity_times_mean_free_path_along_best_axis_1e-16_ohm_m2": 17.5, "resistivity_times_mean_free_path_along_worst_axis_1e-16_ohm_m2": 46.3}, "structure": {"cell": {"a": 11.007, "b": 4.031, "c": 8.866}, "sites": [["Sc", "4c", 0.1755, 0.25, 0.1429], ["Rh", "4c", 0.1579, 0.25, 0.4906], ["Rh", "4c", 0.2332, 0.25, 0.802], ["Rh", "4c", 0.439, 0.25, 0.171], ["Rh", "4c", 0.498, 0.25, 0.616], ["Si", "4c", 0.362, 0.25, 0.4127], ["Si", "4c", 0.4403, 0.25, 0.8816]], "relaxed_in": "r²SCAN", "starting_structure": "a calculated one from the Materials Cloud three-dimensional crystals database, as copied in the data set Massive Atomic Diversity"}, "ground_state": {"method": "r²SCAN", "program": "dft", "energy_above_hull_meV_per_atom": 0, "magnetic_order": "none"}, "notes_on_the_results": {"notes": ["The plasma frequency is 2.82 eV along b, 1.68 along c and 1.63 along a, with a root mean square of 2.11. On their own k-mesh, these sums have 0.39 states per eV and atom at the Fermi level.", "The resistivity times λ is 17.5 × 10⁻¹⁶ Ω m² along b, 42.0 along c and 46.3 along a, with a harmonic mean of 29.2."]}, "run_times": {"this_property": ["r²SCAN single point with band energies, 8 runs (28 atoms, 120 k-points): from 29 s (bands at 46 k-points) to 1.9 min (bands at 320 k-points) on 16 vCPUs, summing to 9.1 min.", "BoltzTraP2, band interpolation and Boltzmann transport, 4 runs (28 atoms, 10 bands): from 3 s (46 irreducible k-points) to 5 s (660 irreducible k-points) on 4 vCPUs (Intel Xeon), summing to 17 s.", "Together these used 2.5 vCPU-hours."]}}